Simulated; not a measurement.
{"formula": "Ba5Sb2O9(O2)", "space_group": "C2/c", "property": "refractive index and optical absorption", "method": {"name": "r²SCAN by independent particles, moved to HSE06's gap, without excitons, local fields, phonons or spin–orbit coupling", "program": "dft", "known_error": "In our tests on 54 crystals with direct gaps over 1.2 eV, it missed the refractive index measured below the gap by 3% on average, while Abbe numbers were about a quarter too high, and absorption near the edge was often only half the measured."}, "notes": ["If p, d or f levels of Sb form a band edge, spin–orbit coupling mixes them, which can brighten a weak or forbidden transition, though not one that parity forbids, and can shrink the spread between polarisations.", "The remaining notes are on the crystal's structure and ground state.", "The gap in r²SCAN is typically 20 to 30% too narrow, by our tests."], "structure": {"cell": {"a": 6.087, "b": 10.504, "c": 18.36, "beta": 91.73}, "sites": [["Ba", "4e", 0, 0.1629, 0.25], ["Ba", "8f", -0.0004, 0.4998, 0.3645], ["Ba", "8f", 0.0083, 0.1641, 0.4775], ["Sb", "8f", 0.01, 0.1677, 0.6715], ["O", "4e", 0, 0.6871, 0.25], ["O", "8f", 0.0221, 0.0061, 0.6221], ["O", "8f", 0.1053, 0.4635, 0.5003], ["O", "8f", 0.2136, 0.2452, 0.891], ["O", "8f", 0.2158, 0.0984, 0.7559], ["O", "8f", 0.242, 0.2542, 0.3741]], "relaxed_in": "r²SCAN", "starting_structure": "a guess, made by putting other elements into another crystal's structure, and relaxing or resizing it with learned potentials"}, "values": {"refractive_index_at_long_wavelengths": 1.89, "electronic_permittivity": 3.56, "refractive_index_at_589_nm": 1.92, "refractive_index_at_589_nm_by_polarisation": {"along b": 1.9, "at 24° from a": 1.91, "at 26° from c": 1.94}, "birefringence_at_long_wavelengths": 0.038, "birefringence_at_589_nm": 0.04, "abbe_number": 44, "onset_of_direct_absorption_at_1_per_μm_eV": 5.28, "onset_above_band_gap_eV": 0.68, "onset_of_direct_absorption_at_10_per_μm_eV": 6.13, "direct_absorption_at_589_nm_per_μm": 0, "efficiency_of_an_ideal_solar_cell_0.5_μm_thick_by_direct_absorption_percent": 0.0}, "ground_state": {"method": "r²SCAN", "program": "dft", "energy_above_hull_meV_per_atom": 0, "magnetic_order": "none"}, "notes_on_the_results": {"notes": ["Every transition is moved up by 1.03 eV, which makes the least direct gap 4.60 eV, as in HSE06. That is also its band gap.", "The transition across r²SCAN's least direct gap, at Γ, is forbidden or nearly so: its Kane energy 2|p|²/m is under 0.01 eV. The first transition at that point whose mean Kane energy is 1 eV or more lies 1.53 eV higher.", "Direct absorption that is under 1 per μm, but can still matter in a thick piece, begins at the least direct gap of 4.60 eV.", "Some polarisation reaches 1 per μm at 4.86 eV, and at 5.34 eV all of them do, a spread of 0.48 eV. The first polarisation lies along b and the last at 23° from a, 90° apart. In between, the strongest absorption falls back to 1.0 per μm, at 5.16 eV.", "Up to 12 eV, the mean ε₂, smoothed by 0.1 eV, has peaks of 3.2 at 6.9 eV, 5.3 at 9.3 eV and 5.7 at 10.6 eV.", "The onsets share the error of HSE06's gap. In our tests on crystals other than halides to which it gave 4 to 6 eV, HSE06 missed 14 measured band gaps by 0.4 eV on average, nearly always too narrow, and 28 edges of absorption by as much, either way."]}, "run_times": {"this_property": ["HSE06 single point with band energies (36 atoms, 9 k-points, bands at 5 k-points): 29 s on 16 vCPUs (AMD EPYC).", "r²SCAN single point with independent-particle optics (36 atoms, 32 k-points, 16-point k-mesh for the optics, 315 bands, k·p interpolation between the k-points): 48 s on 16 vCPUs (AMD EPYC).", "r²SCAN single point with independent-particle optics (36 atoms, 32 k-points, 1 k-point for the optics, 116 empty bands): 26 s on 16 vCPUs (AMD EPYC).", "Together these used 27 vCPU-minutes."]}}